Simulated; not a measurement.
{"formula": "Rb2Cu2MnTe4", "space_group": "C2/m", "property": "Bader charges", "method": {"name": "r²SCAN+rVV10, with Bader's analysis of the density", "program": "our DFT code", "known_error": "In our tests on over 100 crystals, our DFT code's and VASP's mean charges of an element differed by 0.01 e in the median, and by about 0.3 e at most, in perchlorates, where our DFT code's match a calculation with all the electrons."}, "notes": ["Sites are numbered by element in the order of the structure's list, and are given only where an element's atoms differ by 0.05 e or more.", "A Bader charge is not an oxidation state: in a salt it's usually smaller, and in an alloy it also counts how the atoms share the space.", "Our own script averages the atoms' charges, and gives any maximum of the density on a bond between two like atoms of a non-metal or metalloid to those atoms.", "Electrons between the atoms, as in an electride, count as an atom's unless the density has a maximum there.", "The values leave out spin–orbit coupling.", "The remaining notes are on the crystal's structure and ground state.", "r²SCAN+rVV10 can give a metal moments that are too large, or that the real one lacks, and can choose the wrong order."], "caution": "The crystal's structure or ground state is in some doubt; see the notes after the results.", "values": {"mean_charges_e": {"Rb": 0.78, "Cu": 0.08, "Mn": 0.9, "Te": -0.66}, "charges_of_unlike_sites_e": {"Te1": -0.73, "Te2": -0.59}, "mean_basin_volumes_Å3": {"Rb": 28.7, "Cu": 15.5, "Mn": 12.8, "Te": 41.4}}, "structure": {"cell": {"a": 13.673, "b": 4.022, "c": 10.617, "beta": 113.92}, "sites": [["Rb", "4i", 0.3288, 0, 0.3332], ["Cu", "4i", 0.4608, 0, 0.811], ["Mn", "2a", 0, 0, 0], ["Te", "4i", 0.0653, 0, 0.344], ["Te", "4i", 0.3543, 0, 0.9703]], "relaxed_in": "r²SCAN+rVV10", "starting_structure": "a calculated one from the Alexandria database"}, "ground_state": {"method": "r²SCAN+rVV10", "program": "our DFT code", "energy_above_hull_meV_per_atom": 46, "magnetic_order": "ferromagnetic", "kind_of_order_is_decided_in_this_method": false}, "notes_on_the_results": {"notes": ["The remaining notes are on the crystal's structure and ground state.", "The magnetic order is undecided, since the lowest states are too close to rank with confidence."]}, "run_times": {"this_property": ["Our DFT code, r²SCAN+rVV10 single point with Bader charges (9 atoms, 384 k-points, spin-polarised): 35 s on 16 vCPUs (AMD EPYC)."]}}